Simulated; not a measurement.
{"formula": "Cr2Co3Ni3", "space_group": "Pmmm", "property": "magnetic ground state among collinear orders", "method": {"name": "r²SCAN", "program": "dft", "known_error": "On metals of V to Ni other than oxides and halides in our tests, it told rightly whether a magnet has a net moment or is an antiferromagnet in 82 of 96, made strong magnets' net moments 14% too large on average, and gave moments to 13 of 22 that have no magnetic order. Its competing phases and elements may have used any of our builds. Put on one zero, their energies agreed within 0.13 meV per atom in nine of ten, but about one magnetic run in fifty ended in another state."}, "notes": ["The moments are spins alone, and a site's is that within a sphere whose radius is about 0.4 of its atom's shortest bond.", "A label such as Co1 counts that element's sites, in the structure's order.", "The polarisation is averaged over about 0.1 eV.", "Moments that are too large can reverse the polarisation's sign, as they do in iron.", "r²SCAN puts the magnetic metals Cr, Fe and Co too low in energy beside many of their compounds, so one that has been made can seem unstable, most of all where that element is among its competing phases.", "In our tests r²SCAN made most magnetic metals' net moments too large, a few by over half. A weak moment can be several times too large, and even a large one may not be real."], "caution": "Some of these results are doubtful; see the notes after them.", "structure": {"cell": {"a": 3.51, "b": 3.528, "c": 7.146}, "sites": [["Cr", "2q", 0, 0, 0.253], ["Co", "1b", 0.5, 0, 0], ["Co", "1d", 0.5, 0, 0.5], ["Co", "1e", 0, 0.5, 0], ["Ni", "1g", 0, 0.5, 0.5], ["Ni", "2t", 0.5, 0.5, 0.2494]], "relaxed_in": "r²SCAN", "starting_structure": "a calculated one from the Alexandria database"}, "values": {"magnetic_order": "ferrimagnetic", "kind_of_order_is_decided_in_this_method": true, "net_moment_μB_per_formula_unit": 1.3, "magnetisation_T": 0.17, "site_moments_μB": {"Cr": 2.68, "Co1": -1.54, "Co2": -1.42, "Co3": -1.53, "Ni1": -0.04, "Ni2": -0.16}, "spin_polarisation_at_fermi_level_percent": 92, "list_of_orders": [{"order": "the ground state's order (spins opposed in none of the Co1–Co3 pairs at 2.47 Å, all of the Co2–Cr pairs at 2.48 Å, all of the Co1–Cr pairs at 2.49 Å and none of the Co1–Co2 pairs at 3.55 Å)", "energy_meV_per_magnetic_atom": -113}, {"order": "spins opposed in none of the Co1–Co3 pairs at 2.47 Å, none of the Co2–Cr pairs at 2.48 Å, all of the Co1–Cr pairs at 2.49 Å and all of the Co1–Co2 pairs at 3.55 Å", "energy_meV_per_magnetic_atom": -56}, {"order": "spins opposed in none of the Co1–Co3 pairs at 2.47 Å, all of the Co2–Cr pairs at 2.48 Å, none of the Co1–Cr pairs at 2.49 Å and all of the Co1–Co2 pairs at 3.55 Å", "energy_meV_per_magnetic_atom": -39}, {"order": "parallel spins (2.0 μB on Cr and 0.9 to 1.3 μB on Co)", "energy_meV_per_magnetic_atom": 0}, {"order": "spins opposed in all of the Co1–Co3 pairs at 2.47 Å, half of the Co2–Cr pairs at 2.48 Å, half of the Co1–Cr pairs at 2.49 Å and all of the Co1–Co2 pairs at 3.55 Å", "energy_meV_per_magnetic_atom": 65}]}, "ground_state": {"method": "r²SCAN", "program": "dft", "energy_above_hull_meV_per_atom": 114}, "notes_on_the_results": {"notes": ["By their coarse meshes of k-points, the list's energies can be several meV off.", "Spins are opposed in all of the Co2–Cr pairs at 2.49 Å and in all of the Co1–Cr pairs at 2.52 Å.", "This is the lowest state found from 34 collinear starts. The list's distances and energies, per Cr or Co atom, are from rougher runs with fewer k-points, on the structure relaxed from parallel spins. With the two compared states relaxed and with the full k-points, this state lies 124 meV per Cr or Co atom below parallel spins. The list leaves out further states, from −29 up."]}}